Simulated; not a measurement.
{"formula": "Ca2NiTe4O10Cl2", "space_group": "P-1", "property": "phonon spectrum", "method": {"name": "harmonic phonons by finite displacements in r²SCAN+U", "program": "The DFT code for the forces and phonopy 4.13 for the interpolation, with our own scripts for the force constants and sums", "known_error": "In our tests of r²SCAN on magnetic insulators, mostly with a U, the highest optical frequency at Γ, without any longitudinal shift, was typically 1% from the measured one and at worst 35% (17 crystals), and the entropy, which lacks the spins' part, up to 22% too low (4)."}, "notes": ["The force constants are from frozen waves at 8 distinct wavevectors, on a superlattice that is at least 10 Å across.", "The LO–TO splitting is from Born charges and ε∞ found by perturbation theory with PBEsol+U, on the crystal as relaxed in PBEsol+U, with a U of 6.2 eV on Ni, so the longitudinal modes and the highest frequency are less sure than the rest.", "The optical frequencies at Γ are without the shift of the longitudinal modes.", "The sums over the modes are given whether or not the crystal survives to each temperature, and leave out anharmonicity, thermal expansion and the spins' part.", "An instability between the calculated wavevectors could be missed, as could a weak one to a uniform strain.", "The Debye temperature is that of a Debye spectrum with the same mean frequency, and can lie far from the usual one, which rests on the sound waves.", "The dispersion's lines are in the reciprocal axes of the conventional cell, and run from Γ up to the wave that doubles the primitive cell. A point with * is interpolated, which is least sure for the lowest branches, and can make a real mode imaginary. At ζ = 0 the longitudinal modes have their shift for that direction.", "Wavevectors q are in the reciprocal axes of the conventional cell.", "The values leave out spin–orbit coupling.", "The remaining notes are on the crystal's structure and ground state.", "In our tests on oxides of divalent Mn or Ni, the gap in r²SCAN with a U was mostly too narrow, by up to 1.8 eV.", "r²SCAN+U can choose the wrong magnetic order, or give one to a crystal that really has none."], "caution": "The crystal's structure or ground state is in some doubt; see the notes after the results.", "structure": {"cell": {"a": 5.497, "b": 7.191, "c": 8.737, "alpha": 70.41, "beta": 79.45, "gamma": 77.47}, "sites": [["Ca", "2i", 0.1688, 0.0995, 0.6052], ["Ni", "1a", 0, 0, 0], ["Te", "2i", 0.3903, 0.1811, 0.1095], ["Te", "2i", 0.3895, 0.5856, 0.6484], ["Cl", "2i", 0.1125, 0.6372, 0.1437], ["O", "2i", 0.1117, 0.0556, 0.1849], ["O", "2i", 0.1669, 0.7972, 0.5394], ["O", "2i", 0.3321, 0.3991, 0.5246], ["O", "2i", 0.3501, 0.0438, 0.8728], ["O", "2i", 0.4503, 0.1797, 0.3236]], "relaxed_in": "r²SCAN+U (U = 2.4 eV on Ni)", "starting_structure": "a calculated one from the Open Quantum Materials Database"}, "values": {"has_imaginary_modes": false, "highest_frequency_cm-1": 823, "optical_frequencies_at_gamma_cm-1": [59, 61, 84, 87, 96, 98, 104, 107, 122, 124, 125, 133, 136, 152, 156, 156, 169, 177, 186, 189, 199, 206, 210, 213, 220, 245, 252, 263, 270, 273, 285, 290, 336, 341, 360, 366, 368, 388, 403, 422, 464, 470, 478, 520, 584, 618, 634, 659, 666, 677, 768, 770, 792, 813], "highest_longitudinal_frequency_at_gamma_cm-1": 823, "frequencies_at_zone_boundary_cm-1": {"q = (0, 0, 1/2)": [33, 42, 47, 57, 57, 69, 77, 96, 102, 108, 109, 118, 118, 135, 140, 140, 147, 151, 165, 173, 188, 189, 189, 193, 204, 210, 231, 239, 243, 246, 254, 263, 277, 295, 317, 334, 356, 358, 358, 387, 390, 404, 429, 458, 486, 492, 520, 614, 630, 639, 661, 662, 675, 771, 774, 800, 813], "q = (0, 1/2, 1/2)": [36, 42, 57, 67, 71, 75, 84, 85, 106, 111, 111, 119, 125, 128, 135, 143, 145, 149, 169, 171, 178, 178, 186, 204, 210, 210, 222, 227, 235, 247, 260, 270, 286, 293, 295, 329, 344, 359, 367, 381, 383, 416, 433, 465, 467, 498, 524, 586, 630, 659, 662, 670, 685, 770, 774, 797, 816], "q = (1/2, 0, 1/2)": [43, 69, 70, 73, 78, 82, 88, 90, 98, 102, 106, 115, 130, 133, 137, 143, 148, 155, 162, 170, 174, 187, 196, 196, 211, 214, 227, 231, 241, 243, 258, 261, 277, 296, 308, 321, 334, 337, 375, 379, 389, 408, 433, 456, 471, 473, 520, 596, 597, 646, 664, 679, 713, 775, 777, 802, 816], "q = (0, 1/2, 0)": [45, 46, 53, 63, 65, 79, 92, 93, 103, 108, 110, 120, 121, 125, 131, 137, 148, 156, 162, 181, 181, 183, 186, 204, 206, 208, 222, 229, 244, 245, 262, 267, 271, 297, 325, 330, 348, 355, 356, 377, 396, 407, 440, 469, 473, 496, 526, 593, 593, 654, 666, 670, 679, 770, 778, 803, 818], "q = (1/2, 1/2, 0)": [52, 54, 57, 70, 80, 88, 92, 94, 99, 113, 115, 116, 121, 132, 132, 145, 152, 158, 166, 166, 173, 188, 194, 201, 208, 214, 218, 223, 234, 240, 254, 265, 273, 298, 309, 325, 333, 351, 371, 375, 386, 423, 428, 453, 467, 485, 525, 589, 605, 646, 668, 669, 703, 776, 781, 794, 821], "q = (1/2, 0, 0)": [52, 64, 66, 77, 81, 81, 93, 95, 96, 107, 110, 116, 125, 132, 135, 135, 145, 155, 157, 160, 174, 188, 194, 194, 209, 217, 228, 231, 243, 244, 267, 267, 270, 294, 295, 318, 348, 354, 359, 377, 392, 417, 425, 454, 461, 475, 521, 586, 611, 644, 662, 675, 718, 773, 775, 806, 819], "q = (1/2, 1/2, 1/2)": [55, 61, 64, 70, 77, 83, 85, 97, 104, 107, 108, 120, 124, 128, 140, 143, 158, 159, 165, 171, 174, 186, 187, 192, 207, 214, 217, 227, 235, 243, 244, 264, 277, 300, 302, 319, 339, 351, 363, 383, 387, 417, 435, 460, 468, 469, 526, 595, 613, 640, 663, 675, 703, 774, 776, 799, 820]}, "dispersion_cm-1": {"(ζ, 0, 0)": {"ζ = 0": [0, 0, 0, 59, 63, 86, 87, 96, 98, 106, 107, 122, 124, 125, 133, 136, 155, 156, 163, 169, 177, 186, 197, 204, 210, 211, 213, 221, 245, 252, 268, 270, 274, 290, 312, 336, 341, 360, 366, 368, 389, 403, 423, 465, 470, 478, 520, 590, 618, 637, 659, 666, 717, 768, 773, 813, 818], "ζ = 1/4*": [35, 38, 59, 66, 71, 81, 88, 96, 100, 105, 110, 119, 122, 126, 131, 135, 151, 154, 158, 167, 179, 191, 195, 197, 202, 211, 226, 230, 245, 255, 259, 268, 272, 291, 305, 326, 346, 356, 365, 377, 383, 412, 423, 462, 466, 475, 521, 587, 614, 641, 661, 670, 718, 771, 774, 808, 820], "ζ = 1/2": [52, 64, 66, 77, 81, 81, 93, 95, 96, 107, 110, 116, 125, 132, 135, 135, 145, 155, 157, 160, 174, 188, 194, 194, 209, 217, 228, 231, 243, 244, 267, 267, 270, 294, 295, 318, 348, 354, 359, 377, 392, 417, 425, 454, 461, 475, 521, 586, 611, 644, 662, 675, 718, 773, 775, 806, 819]}, "(0, ζ, 0)": {"ζ = 0": [0, 0, 0, 59, 62, 87, 88, 97, 98, 107, 111, 122, 124, 125, 133, 138, 153, 156, 160, 169, 177, 188, 194, 200, 210, 213, 218, 226, 245, 252, 270, 270, 275, 290, 322, 336, 341, 360, 366, 372, 389, 403, 440, 470, 475, 497, 520, 586, 618, 634, 659, 666, 682, 768, 780, 810, 813], "ζ = 1/4*": [26, 31, 42, 60, 72, 83, 86, 93, 98, 105, 111, 117, 124, 127, 130, 139, 151, 155, 168, 175, 178, 180, 192, 198, 208, 213, 220, 228, 246, 248, 266, 269, 273, 293, 325, 331, 345, 358, 359, 377, 392, 405, 440, 470, 474, 495, 524, 588, 604, 649, 664, 666, 681, 769, 779, 806, 817], "ζ = 1/2": [45, 46, 53, 63, 65, 79, 92, 93, 103, 108, 110, 120, 121, 125, 131, 137, 148, 156, 162, 181, 181, 183, 186, 204, 206, 208, 222, 229, 244, 245, 262, 267, 271, 297, 325, 330, 348, 355, 356, 377, 396, 407, 440, 469, 473, 496, 526, 593, 593, 654, 666, 670, 679, 770, 778, 803, 818]}, "(0, 0, ζ)": {"ζ = 0": [0, 0, 0, 59, 61, 87, 89, 98, 103, 106, 107, 122, 124, 125, 133, 138, 152, 156, 165, 169, 177, 189, 192, 202, 210, 213, 214, 231, 245, 252, 263, 270, 275, 290, 310, 341, 351, 360, 366, 368, 400, 403, 422, 470, 471, 498, 520, 618, 623, 636, 659, 666, 677, 768, 776, 800, 813], "ζ = 1/4*": [17, 27, 35, 55, 62, 78, 84, 97, 103, 107, 108, 120, 121, 133, 135, 140, 151, 151, 163, 173, 181, 190, 191, 200, 204, 210, 224, 234, 244, 249, 261, 265, 277, 293, 313, 338, 354, 358, 361, 378, 397, 403, 425, 462, 480, 496, 520, 615, 628, 637, 659, 665, 676, 769, 775, 800, 813], "ζ = 1/2": [33, 42, 47, 57, 57, 69, 77, 96, 102, 108, 109, 118, 118, 135, 140, 140, 147, 151, 165, 173, 188, 189, 189, 193, 204, 210, 231, 239, 243, 246, 254, 263, 277, 295, 317, 334, 356, 358, 358, 387, 390, 404, 429, 458, 486, 492, 520, 614, 630, 639, 661, 662, 675, 771, 774, 800, 813]}}, "density_of_states": {"bin_width_cm-1": 50, "percent_of_modes": [3, 12, 15, 12, 11, 8, 5, 7, 3, 5, 2, 2, 3, 5, 1, 5, 3]}, "mean_frequency_cm-1": 310, "mean_frequency_by_element_cm-1": {"Ca": 206, "Ni": 209, "Te": 179, "Cl": 131, "O": 428}, "debye_temperature_of_the_mean_frequency_K": 594, "widest_gap_cm-1": 50, "branch_groups": [{"branches": 43, "range_cm-1": [0, 442], "kinetic_energy_percent": {"O": 40, "Te": 26, "Cl": 14, "Ca": 14}}, {"branches": 4, "range_cm-1": [453, 534], "kinetic_energy_percent": {"O": 92}}, {"branches": 6, "range_cm-1": [584, 718], "kinetic_energy_percent": {"O": 92}}, {"branches": 4, "range_cm-1": [768, 823], "kinetic_energy_percent": {"O": 91}}], "zero_point_energy_meV_per_atom": 57.6, "vibrational_free_energy_meV_per_atom": {"50 K": 57, "100 K": 54, "200 K": 41, "298 K": 20, "600 K": -84, "1000 K": -277}, "vibrational_entropy_J_per_K_mol_atoms": {"50 K": 2.6, "100 K": 7.8, "200 K": 17.3, "298 K": 24.7, "600 K": 40.1, "1000 K": 52.3}, "isochoric_heat_capacity_J_per_K_mol_atoms": {"50 K": 4.8, "100 K": 10.5, "200 K": 16.9, "298 K": 20.1, "600 K": 23.4, "1000 K": 24.3}, "isochoric_specific_heat_at_298_K_J_per_g_K": 0.433, "mean_on_site_force_constant_N_per_m": {"Ca": 115, "Ni": 188, "Te": 451, "Cl": 43, "O": 217}, "rms_displacement_along_one_axis_at_298_K_Å": {"Ca": 0.101, "Ni": 0.097, "Te": 0.092, "Cl": 0.153, "O": 0.111}, "rms_displacement_along_one_axis_at_0_K_Å": {"Ca": 0.05, "Ni": 0.044, "Te": 0.036, "Cl": 0.067, "O": 0.061}, "rms_displacement_by_axis_at_298_K_Å": {"Ca": {"a": 0.093, "b": 0.097, "c": 0.108}, "Ni": {"a": 0.079, "b": 0.111, "c": 0.086}, "Te": {"a": 0.087, "b": 0.094, "c": 0.096}, "Cl": {"a": 0.131, "b": 0.146, "c": 0.195}, "O": {"a": 0.101, "b": 0.111, "c": 0.109}}}, "ground_state": {"method": "r²SCAN+U", "program": "dft", "energy_above_hull_meV_per_atom": 0, "magnetic_order": "ferromagnetic", "kind_of_order_is_decided_in_this_method": false}, "notes_on_the_results": {"notes": ["The zone's boundary is listed only where a wave doubles the cell. The softest mode there has 67% of its kinetic energy on Te, 18% on O and 14% on Ca, and moves the atoms mostly along b. Te moves furthest.", "The forces are those of its calculated ferromagnetic order at 0 K.", "The remaining notes are on the crystal's structure and ground state.", "The magnetic order is undecided, since the lowest states are too close to rank with confidence.", "The gap depends on the order: in r²SCAN+U and on the same k-points, another state, with opposed spins and no net moment, has a gap that is 0.14 eV wider."]}, "run_times": {"this_property": ["r²SCAN+U single point, 279 runs (spin-polarised): from 19 s (19 atoms, 64 k-points) to 90 s (38 atoms, 32 k-points) on 16 vCPUs (AMD EPYC), summing to 4.2 h.", "PBEsol+U single point, 2 runs (19 atoms, spin-polarised): 10 s (45 k-points) and 19 s (120 k-points) on 16 vCPUs (AMD EPYC).", "PBEsol+U relaxation (19 atoms, 45 k-points, spin-polarised, 8 steps): 24 s on 16 vCPUs (AMD EPYC).", "PBEsol+U single point with band energies, 4 runs (19 atoms, 120 k-points, spin-polarised): from 21 s (bands at 15 k-points) to 36 s (bands at 102 k-points) on 16 vCPUs (AMD EPYC), summing to 1.9 min.", "PBEsol+U DFPT permittivity and Born charges with their ground state (19 atoms, 45 k-points, further k-points of its own for the field's response, spin-polarised): 2.0 min on 16 vCPUs (AMD EPYC).", "phonopy, phonon spectrum and thermal properties from given force constants (19 atoms): 8 s on 4 vCPUs (AMD EPYC).", "phonopy, phonon density of states from given force constants (19 atoms): 4 s on 4 vCPUs (AMD EPYC).", "phonopy, phonon dispersion from given force constants (19 atoms): 2 s on 4 vCPUs (AMD EPYC).", "Together these used 69 vCPU-hours."]}}